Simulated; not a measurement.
{"formula": "Ca2Pd2Sn", "space_group": "Immm", "property": "optical response and colour of a metal", "method": {"name": "r²SCAN", "program": "dft", "known_error": "In our tests on 21 metals, its reflectance near 633 nm missed the measured one by 4 percentage points in the median, but by 19 to 28 in copper, TiN and AuAl₂, and in an earlier test by 38 in VN."}, "notes": ["The spectrum is that of independent particles, without local fields or spin–orbit coupling. The free electrons' damping isn't calculated, but taken as 0.1 eV. The transitions between bands are smeared by 0.1 eV, and their lifetimes, which would smooth peaks and dips, are left out.", "A reflectance is a flat surface's at normal incidence, and the colour is that of its mirror reflection in daylight. They and ε are means over polarisations. The film is free-standing and has that mean ε, and the sunlight is AM1.5G. The sphere is far smaller than the wavelength, and a value for a range is a mean over photon energy.", "The lowest plasmon is taken as the first energy at which ε₁ rises through zero with an ε₂ under 2, or under 5 if that zero is sharp. The strongest peak of energy loss can lie far higher. Over 8 eV ε₁ often grazes zero, so the plasmon can be many eV wide, and another zero could have counted. Its energy hasn't been tested against measurement."], "structure": {"cell": {"a": 4.49, "b": 5.734, "c": 8.879}, "sites": [["Ca", "4i", 0, 0, 0.299], ["Pd", "4g", 0, 0.2629, 0], ["Sn", "2b", 0, 0.5, 0.5]], "relaxed_in": "r²SCAN", "starting_structure": "a calculated one from the Alexandria database"}, "values": {"unscreened_plasma_energy_of_free_electrons_eV": 4.59, "least_unscreened_plasma_energy_over_polarisations_eV": 2.19, "polarisation_of_plasmon_and_onset": "along a", "lowest_plasmon_eV": 10.83, "interband_onset_eV": null, "reflectance_percent": {"450 nm": 46, "550 nm": 53, "633 nm": 59, "650 nm": 61}, "permittivity_at_633_nm": {"ε1": -5.2, "ε2": 9.1}, "interband_ε2": {"0.5 eV": 32, "0.75 eV": 22, "1 eV": 33, "1.25 eV": 29, "1.5 eV": 19, "2 eV": 9.1, "3 eV": 6.7, "5 eV": 5.3}, "plasmonic_quality_−ε1/ε2_at_633_nm": 0.57, "colour_CIELAB": {"L*": 78, "a*": 2, "b*": 8, "C*": 8}, "sunlight_absorbed_by_an_opaque_piece_percent": 39, "daylight_through_a_10_nm_film_percent": 42, "width_of_hyperbolic_range_eV": 0.33, "absorption_of_a_small_sphere_in_water_um2_per_um3": {"400 to 700 nm": 30, "700 to 1350 nm": 5.2}, "mean_interband_ε2_from_800_to_2500_nm": 27}, "ground_state": {"method": "r²SCAN", "program": "dft", "energy_above_hull_meV_per_atom": 6, "magnetic_order": "none"}, "notes_on_the_results": {"notes": ["The free electrons' plasma energy is 4.59 eV (6.8 along a, 3.4 along b and 2.2 along c). The plasmon is given for light polarised along a, where the crystal conducts best. That polarisation's ε₁ first rises through zero at 3.58 eV, but with an ε₂ of 3.3 that is too damped to count as a plasmon. With such a loss a zero counts only if its width is under a fifth of its energy, and this one's width is 1.52 eV. The lowest zero that is sharp, or has little loss, is the plasmon at 10.83 eV. By axis, the lowest plasmons are: none under 8 eV (a zero at 3.58 eV is too damped) along a, none under 8 eV (a zero at 0.77 eV is too damped) along b and 6.72 eV (a zero at 0.34 eV is too damped) along c.", "Up to 8 eV, the mean ε₂ of the transitions between bands has local peaks of 34 at 1.1 eV and 7.3 at 4.4 eV. For light polarised along a, the ε₂ of the transitions between bands is already over 1 at 0.3 eV, the lowest energy that is looked at, so no onset is given. A clear window, in which it stays under 1 just above the plasmon, is looked for only where the plasmon lies under 5 eV.", "At 633 nm, by axis, ε is −12 + 7.0i along a, 0.77 + 14i along b and −4.4 + 6.4i along c. Depending on the polarisation, it reflects 77% along a, 47% along b and 54% along c, a contrast of 30 points.", "The absorption of a small sphere of it in water has no strong, clear peak between 0.5 and 5 eV, but rises to 81 μm² per μm³ by 5 eV. The sphere's plasmon needs ε₁ near −3.5 and a small ε₂.", "From 0.51 eV to 0.84 eV the crystal is hyperbolic: ε₁ is negative for one polarisation and positive for another, and in both larger in size than ε₂. The loss matters least at 0.72 eV, where ε is −88 + 29i along a, −5.1 + 36i along b and 30 + 20i along c. Its lower end is set by the positive ε₁, and just beyond it ε is 18 + 19i along c. Its upper end is set by the positive ε₁, and just beyond it ε is 33 + 34i along c.", "The remaining notes are on the crystal's structure and ground state.", "The crystal lies 6 meV per atom above another structure of this formula, one from OQMD in space group C2/c."]}, "run_times": {"this_property": ["r²SCAN single point with independent-particle optics (5 atoms, 576 k-points, 288-point k-mesh for the optics, 89 bands, k·p interpolation between the k-points): 86 s on 4 vCPUs (Intel Xeon)."]}}